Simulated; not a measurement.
{"property": "capture of carriers at a defect's level", "host": "silicon", "formula": "Si", "space_group": "Fd-3m", "defect": "an interstitial Fe next to an interstitial H", "symbol": "Fe_i–H_i", "level": "(+1/0)", "method": "Every value is calculated by DFT, and not measured, in our plane-wave PAW DFT code. Each is under its method's name: the screened hybrid HSE06; DD-r²SCAN, which is r²SCAN with a share of 1/ε∞ = 0.089 of unscreened exact exchange; the middle-range hybrid HISS; or plain r²SCAN, whose gap is too narrow. The cell has 216 sites, on r²SCAN's lattice, with a shifted 2×2×2 k-mesh and smooth cutoffs centred on 480 eV (HSE06 and HISS) and 510 eV (DD-r²SCAN and r²SCAN). Each charge's start came from a search of many sites, shapes and spins in r²SCAN and HSE06. HSE06 relaxed those starts. To find two states that a downhill path joins, one charge's structure is then given the other charge and relaxed. Each method relaxed both states at those spins, and followed each along the line through the minima, with closed shells kept unpolarised. Lower electronic states were searched for at both minima's structures, and not at the other points. The points take a looser SCF tolerance than the default, which moved a test's energy by under 0.2 meV. Where the carrier leaves its orbital on the defect, the difference of the two curves is extended as a straight line. Levels have Kumagai and Oba's correction (Phys. Rev. B 89, 195205), and count from that method's own band edges. Cross-sections follow Alkauskas, Yan and Van de Walle (Phys. Rev. B 90, 075202), on each method's anharmonic curves. All take HSE06's electron–phonon coupling with the bands within 26 meV of the edge, uncorrected for the cell's charge, and a point charge's Sommerfeld factor at HSE06's harmonic mean mass. That analysis is by our own code. There is no spin–orbit coupling, dispersion term, vibrational entropy or narrowing of the gap by vibrations.", "lab_check": {"result": "This kind missed most of the marks that were set before it was compared with measurements. Only its levels passed. The figures are HSE06's, mostly for Si, Ge and GaN, and no gate oxide or silicon nitride was checked.", "levels": "Passed in HSE06 and DD-r²SCAN, and missed in the other two. 55 of 57 were found, and missed by 0.13 eV on average (10% of the gap), and by up to 0.67. DD-r²SCAN's missed by 0.13, HISS's by 0.18 and r²SCAN's by 0.28. Differences within a host missed by 0.14 eV, which is 90% of their mean size, though those over 0.2 eV had the right sign in 93% of pairs. The only three in oxides (Ga₂O₃ and ZnO) were all about 0.4 eV too shallow (34 to 71% of their depth). HSE06's gaps of GaN and AlN are 8% too narrow, and the other hybrids' 5 to 16% too wide. Oxides' gaps may be further off.", "relaxation_energies": "Missed. 20 were too large by 0.17 eV on average (53% of the measured mean), as an offset and not a factor, and the other hybrids' were larger still. In GaN about 0.07 eV of that comes from how the measured ones are defined. Changes within a host were good to 28%, and those over 0.1 eV had the right sign in 96% of pairs. Ten phonon energies were 37% too low, largely as they leave out the ions beyond the cell.", "light": "Missed. All 16 energies were too low, by 0.45 eV on average (17%; DD-r²SCAN's missed by 12% and HISS's by 11%) and by up to 1.3 in ZnO, though changes over 0.2 eV within a host all had the right sign. Ten widths in GaN were within 11% on average, but their order was unreliable.", "cross_sections": "Missed badly. 30 of 44 got a value. The 16 that release under three times their relaxation energy were off by a median factor of 10, and by up to 10⁵. The other 14 were off by a median factor of about 6,000, and by up to 10¹⁰ or more, nearly all too low, as were all 7 at attractive centres.", "barriers": "Missed. The cross-sections' own had a value for only 11, which missed by 0.02 eV on average, or as much as their size. Of the 16 classical barriers on the curves, 8 were under 0.1 eV, and the rest were 0.12 to 2.3 eV. So a high barrier or a small cross-section here doesn't show that the real capture is slow."}, "known_error": "A random sample, of 69 levels of 25 defects, was repeated in HSE06 in a cell about twice as large, at one k-point. In gaps over 2 eV the levels moved by 0.3% of the gap on average, the relaxation energies by 1.5% of their mean and the barriers by 5% of theirs. In narrower gaps those were 1.3%, 7% and 27%, the last mostly in a few cases. Cross-sections typically moved under twofold, but at worst by over 10⁵ (in Ge). By the later, fuller set of those repeats, about one in nine distances between the minima, and one in seven Huang–Rhys factors, moved by 10% or more. Searching 26 crossings in all coordinates changed their barriers by about 20% of their mean, and lowered 5 by over 0.1 eV. In a small cell, VASP's HSE06 repeated 172 sums of the two relaxation energies to 0.3% of their mean in the wider gaps, and to 0.5% in the narrower. In one more it ended in another electronic state, and was 55% higher. A barrier that rests on an extended curve is rough. Searching 47 defects again, with three times the random moves, found a state that was over 0.1 eV lower at 5 of their 154 stable charges (3%), all in oxides.", "definitions": "Q is the mass-weighted distance along the straight line from the higher charge's minimum (x = 0) to the lower's (x = 1). A charge's relaxation energy is its energy at the other's structure above its own minimum. Its phonon energy is from the cell's curvature along Q about that minimum, and its Huang–Rhys factor counts the phonons in its relaxation. A barrier on the curves is the least classical energy at which the two states meet, with the carrier at its band's edge. Tunnelling or a crossing off the line can make a real activation energy far lower, and a repulsive centre's field adds to it. Marcus's is (released − λ)²/4λ, for the mean relaxation energy λ, where the two are within twofold. A capture is inverted if it releases more than the final charge's relaxation energy. Light's energies are vertical ones, between the level and that band's edge. They're given where they lie in the gap and both charges keep the carrier on the defect, and don't show that it glows. A width is at half height, for a Gaussian. It takes one vibration along the line for all those in the cell, and so is narrower than they would give wherever soft and stiff ones both take part. A cross-section is for direct capture by many phonons alone, into one final structure, and is the coefficient over √(3kT/m), with the density-of-states mass. It leaves out capture through excited or hydrogen-like states, other vibrations, Auger capture and light, so a real one can be far larger. The carrier is taken to be in its band, though many oxides trap holes by themselves. A host's atom between the sites, with an empty site beside it, has sometimes just swung aside by about 1 Å, with its bonds whole. A small v is a vacancy.", "notes_with_values_in_HSE06_unless_they_name_another_method": ["Some of these results are doubtful; see the notes after them."], "band_gap_eV": {"HSE06": 1.14, "DD-r²SCAN": 1.15, "HISS": 1.42, "r²SCAN": 0.77}, "level_above_valence_band_eV": {"HSE06": 0.7, "DD-r²SCAN": 0.78, "HISS": 0.83, "r²SCAN": 0.65}, "distance_between_the_minima_u½Å": {"HSE06": 2.63, "DD-r²SCAN": 2.41, "HISS": 2.59, "r²SCAN": 2.27}, "longest_move_of_an_atom_Å": {"HSE06": 0.76, "DD-r²SCAN": 0.74, "HISS": 0.75, "r²SCAN": 0.71}, "states": [{"charge": 1, "net_spin_μB": 2, "structure_in_HSE06": "One H lies between the sites, with 2 Si at 1.64 to 1.72 Å. One Fe lies between the sites, with 9 Si at 2.30 to 2.83 Å. Those two atoms are 3.09 Å apart.", "relaxation_energy_eV": {"HSE06": 0.51, "DD-r²SCAN": 0.55, "HISS": 0.45, "r²SCAN": 0.57}, "phonon_energy_meV": {"HSE06": 44, "DD-r²SCAN": 49, "HISS": 41, "r²SCAN": 51}, "Huang_Rhys_factor": {"HSE06": 12.0, "DD-r²SCAN": 11.0, "HISS": 11.0, "r²SCAN": 11.0}}, {"charge": 0, "net_spin_μB": 3, "structure_in_HSE06": "One H lies between the sites, with 1 Si at 1.63 Å. One Fe lies between the sites, with 10 Si at 2.33 to 2.98 Å. Those two atoms are 3.86 Å apart.", "relaxation_is_a_rough_one_from_an_extended_curve_in": "HSE06, DD-r²SCAN and r²SCAN", "relaxation_energy_eV": {"HSE06": 0.43, "DD-r²SCAN": 0.36, "HISS": 0.52, "r²SCAN": 0.22}, "phonon_energy_meV": {"HSE06": 29, "DD-r²SCAN": 29, "HISS": 31, "r²SCAN": 27}, "Huang_Rhys_factor": {"HSE06": 15.0, "DD-r²SCAN": 12.0, "HISS": 17.0, "r²SCAN": 8.4}}], "electron_capture": {"reaction": "Fe_i–H_i(+1) + e⁻ → Fe_i–H_i(0)", "centre": "attractive", "energy_released_eV": {"HSE06": 0.44, "DD-r²SCAN": 0.37, "HISS": 0.59, "r²SCAN": 0.13}, "barrier_rests_on_an_extended_curve_in": "HSE06, DD-r²SCAN, HISS and r²SCAN", "barrier_on_the_curves_eV": {"HSE06": 0.0, "DD-r²SCAN": 0.0, "HISS": 0.02, "r²SCAN": 0.02}, "Marcus's_barrier_eV": {"HSE06": 0.0, "DD-r²SCAN": 0.0, "HISS": 0.01}, "emitted_light_eV": {"HISS": 0.07}, "absorbed_light_that_frees_the_carrier_eV": {"HSE06": 0.95, "DD-r²SCAN": 0.92, "HISS": 1.04, "r²SCAN": 0.7}, "doubts_on_the_cross_section": "A value over 1.3e-13 cm² passes what s-wave scattering allows at 300 K, so it only shows that the capture is very fast.", "direct_multiphonon_cross_section_at_300_K_cm²": {"HSE06": 3.3e-13, "DD-r²SCAN": 2.6e-13, "HISS": 2.4e-13, "r²SCAN": 9e-14}, "its_range_among_the_hybrids_in_decades": 0.1, "in_HSE06": {"coupling_eV_per_u½Å": 0.026, "coupling_taken_at": "Fe_i–H_i(0)", "Sommerfeld_factor_at_300_K": 7.4, "coefficient_at_300_K_cm³_per_s": 6.9e-06, "cross_section_cm²": {"150 K": 7.3e-13, "450 K": 2e-13}, "its_activation_energy_near_300_K_eV": -0.03}}, "hole_capture": {"reaction": "Fe_i–H_i(0) + h⁺ → Fe_i–H_i(+1)", "centre": "neutral", "energy_released_eV": {"HSE06": 0.7, "DD-r²SCAN": 0.78, "HISS": 0.83, "r²SCAN": 0.65}, "barrier_rests_on_an_extended_curve_in": "r²SCAN", "barrier_on_the_curves_eV": {"HSE06": "not found, as the level stops moving", "DD-r²SCAN": "not found, as the level stops moving", "HISS": "not found, as the level stops moving", "r²SCAN": 0.01}, "Marcus's_barrier_eV": {"HSE06": 0.03, "DD-r²SCAN": 0.06, "HISS": 0.06}, "emitted_light_eV": {"HSE06": 0.19, "DD-r²SCAN": 0.22, "HISS": 0.38, "r²SCAN": 0.07}, "its_width_at_0_K_eV": {"HSE06": 0.14, "DD-r²SCAN": 0.16, "HISS": 0.13}, "absorbed_light_that_frees_the_carrier_eV": {"HISS": 1.35}, "no_cross_section": "The curves give none."}, "agreement_between_methods": {"the_level_lies": {"in the gap's upper half": "HSE06, DD-r²SCAN, HISS and r²SCAN"}, "the_electron's_capture_is": {"inverted": "HSE06, DD-r²SCAN and HISS", "not inverted": "r²SCAN"}, "the_hole's_capture_is": {"inverted": "HSE06, DD-r²SCAN, HISS and r²SCAN"}, "range_of_λ_among_the_hybrids_as_percent_of_its_mean": 6}, "atoms_in_HSE06": {"orbital_that_takes_the_carrier": "By Löwdin's projections at x = 0.43 and one k-point, which can make like atoms differ, it has 18% on Si3 (mostly p), 17% on H1 (mostly s), 10% on Si2 (mostly p) and 7% on Fe1 (mostly d), and 8% on the half of the atoms that is furthest from the defect.", "bonds_and_near_distances_that_change_most_Å_from_+1_to_0": ["Si2–H1 1.719 → 2.507", "Si1–Fe1 2.438 → 2.644", "Si3–Si1 2.533 → 2.700", "Si1–Si2 2.546 → 2.433", "Si12–Fe1 2.832 → 2.781", "Si11–Fe1 2.832 → 2.781"], "columns": "atom | place at x = 0, in Å from the defect's middle | move to x = 1, in Å | moments at x = 0 and 1, in μB", "nearest_atoms": ["H1 | 1.34 0.55 -0.55 | 0.76 0.06 -0.06 | -0.06 0.04", "Fe1 | -1.34 -0.55 0.55 | -0.06 0.00 0.00 | 2.28 2.60", "Si1 | 1.10 -0.60 0.60 | 0.14 0.23 -0.23 | -0.06 0.03", "Si2 | -0.30 0.90 -0.91 | -0.06 0.03 -0.03 | -0.04 0.05", "Si3 | -0.37 -2.06 2.06 | 0.17 0.08 -0.08 | -0.03 0.07", "Si4 | 1.08 2.24 -2.24 | 0.03 -0.05 0.05 | -0.01 0.01", "Si5 | -3.02 -1.96 -0.79 | 0.01 -0.01 0.01 | 0.02 0.03", "Si6 | -3.02 0.79 1.96 | 0.01 -0.01 0.01 | 0.02 0.03", "Si7 | -1.65 -0.61 -2.18 | -0.03 0.03 -0.02 | -0.03 -0.01", "Si8 | -1.65 2.18 0.61 | -0.03 0.02 -0.03 | -0.03 -0.01", "Si9 | 2.44 0.77 1.98 | 0.00 0.02 0.02 | -0.01 0.01", "Si10 | 2.44 -1.98 -0.77 | 0.00 -0.02 -0.02 | -0.01 0.01", "Si11 | -1.67 -3.36 0.59 | 0.05 0.04 0.03 | 0.00 0.00", "Si12 | -1.67 -0.59 3.36 | 0.05 -0.03 -0.04 | 0.00 0.00"]}, "curves_in_HSE06": {"columns": "x | Q in u½Å | the cell's energy in eV above its own minimum, of Fe_i–H_i(+1) | of Fe_i–H_i(0). Brackets mark a point that the curve leaves out, as one charge's electrons are changing their state there or before it, and a dash one that wasn't obtained.", "points": ["-0.78 | -2.04 | 2.677 | –", "-0.64 | -1.67 | 1.468 | –", "-0.47 | -1.24 | 0.643 | –", "-0.35 | -0.92 | 0.293 | (0.716)", "0.00 | 0.00 | 0.000 | (0.400)", "0.14 | 0.38 | 0.026 | 0.338", "0.29 | 0.75 | 0.087 | 0.263", "0.43 | 1.13 | 0.166 | 0.184", "0.57 | 1.50 | 0.252 | 0.111", "0.71 | 1.88 | 0.340 | 0.052", "0.86 | 2.26 | 0.426 | 0.014", "1.00 | 2.63 | 0.509 | 0.000", "1.39 | 3.67 | 0.771 | 0.117", "1.78 | 4.70 | 1.180 | 0.495", "2.18 | 5.73 | 1.766 | 1.129", "2.57 | 6.77 | (2.429) | 1.952"]}, "repeats": {"HSE06_in_64_sites_at_one_k_point": {"note": "A relaxation energy is a rough one, from an extended curve.", "level_above_valence_band_eV": 0.69, "distance_u½Å": 2.62, "relaxation_energies_eV": [0.54, 0.42], "barriers_eV": {"electron": 0.0, "hole": 0.08}}}, "host_crystal": {"primitive_cell_Å": ["0.0000 2.7221 -2.7221", "-2.7221 -2.7221 0.0000", "0.0000 2.7221 2.7221"], "supercell_matrix": [[-3, -6, -3], [-3, 0, 3], [-3, 0, -3]], "nearest_image_Å": 16.3, "means_over_directions_in_HSE06": {"optical_permittivity": 11.22, "static_permittivity": 11.2}, "masses_of_one_band_and_valley_in_HSE06": {"electron": {"density_of_states": 0.32, "harmonic_mean": 0.26}, "hole": {"density_of_states": 0.57, "harmonic_mean": 0.22}}}, "notes_on_the_results": {"notes_with_values_in_HSE06_unless_they_name_another_method": ["This Fe_i–H_i(0) lies 0.23 eV above the lowest that was found at that charge, and so is metastable. The level between the two charges' lowest states is at 0.47 eV from the valence band's edge.", "In HSE06, DD-r²SCAN and HISS the level stops moving along the line before it reaches the valence band. An excited state, which an extended curve may follow, or other motions could still take it there, so this doesn't show that holes are captured slowly.", "In HSE06, DD-r²SCAN, HISS and r²SCAN an atom moves by over 0.6 Å, so one straight vibration describes the change only roughly.", "In DD-r²SCAN the curves leave out one or more points at or between the minima, from where the energy or slope breaks from their trend, so barriers beyond that are less sure."]}, "run_times": ["HSE06 relaxation and search for lower electronic states in our DFT code, 3 runs (218 atoms): 65 to 114 s each on one H200.", "HSE06 relaxation and search for lower electronic states in our DFT code (218 atoms): 178 s on one H100.", "HSE06 in our DFT code: both charges' relaxations, the points of both curves, and the searches for lower electronic states, 2 runs (66 to 218 atoms): 110 to 995 s each on one H200.", "HSE06 relaxation of the perfect supercell, and band edges in the primitive cell, in our DFT code, 2 runs (64 to 216 atoms): 13 to 28 s each on one H200.", "HSE06 electron–phonon couplings with the band edges in our DFT code (218 atoms): 379 s on one H200.", "DD-r²SCAN in our DFT code: both charges' relaxations, the points of both curves, and the searches for lower electronic states (218 atoms): 1,211 s on one H200.", "DD-r²SCAN relaxation of the perfect supercell, and band edges in the primitive cell, in our DFT code (216 atoms): 21 s on one H200.", "HISS in our DFT code: both charges' relaxations, the points of both curves, and the searches for lower electronic states (218 atoms): 1,148 s on one H200.", "HISS relaxation of the perfect supercell, and band edges in the primitive cell, in our DFT code (216 atoms): 29 s on one H200.", "r²SCAN in our DFT code: both charges' relaxations, the points of both curves, and the searches for lower electronic states (218 atoms): 4,843 s on 32 vCPUs (AMD EPYC).", "r²SCAN relaxation of the perfect supercell, and band edges in the primitive cell, in our DFT code (216 atoms): 48 s on 32 vCPUs (AMD EPYC)."]}